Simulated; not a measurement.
{"formula": "Pr2O2Se", "space_group": "P-3m1", "property": "Seebeck coefficient against doping and temperature", "of": {"carriers": "holes"}, "method": {"name": "Boltzmann equation at a constant relaxation time, on HSE06's bands without spin–orbit coupling, as our own script fitted them to its levels and r²SCAN's", "program": "Our DFT code and BoltzTraP2 26.3.1", "known_error": "In our only tests with gaps over 1 eV in r²SCAN, on three oxides and TiCoSb, whose gaps reach 2.2 eV, it fell short of all 14 measured coefficients, typically by a third. Those tests were with spin–orbit coupling."}, "notes": ["BoltzTraP2 interpolated the bands from 214 k-points that symmetry leaves distinct, and misses further points near the edges by about 1 meV.", "Each mass is that of one parabolic band with as many holes and the same conductivity or Seebeck coefficient.", "The values without an axis are for grains of all orientations side by side.", "While one sign of carrier conducts, the coefficient depends on how the relaxation time changes with energy, and not on its length. The second set of values has scattering in proportion to the density of states, which in doped crystals missed measurements by more, nearly always falling short, and sometimes had the wrong sign.", "The highest power factor is sought among the dopings of 10¹⁷ to 10²¹ per cm³ that give the coefficient the carriers' own sign, and leave the Fermi level within 0.5 eV of the gap.", "Doping only moves the Fermi level in the static crystal's bands, which is crude at 10²¹ per cm³. Phonon drag and polarons are left out, and whether the crystal can be so doped or so heated isn't calculated.", "The remaining notes are on the crystal's structure and ground state.", "Pr is calculated as trivalent, with its 4f electrons held in the core, so their moment and levels are left out. Its PAW file is pslibrary's, regenerated with an added f projector that was set by agreement with VASP.", "Pr's filled 4f level can really lie above the anions' bands, and narrow the gap greatly.", "The gap in r²SCAN is usually too narrow, unless a real 4f level lies inside it."], "caution": "Some of these results are doubtful; see the notes after them.", "values": {"net_doping_per_cm3": [1e+18, 1e+19, 1e+20, 1e+21], "seebeck_coefficient_microvolt_per_K": {"300 K": [576, 378, 190, 50], "600 K": [661, 463, 268, 92], "900 K": [706, 507, 310, 124]}, "seebeck_coefficient_with_scattering_by_density_of_states_microvolt_per_K": {"300 K": [524, 327, 145, 39], "600 K": [616, 418, 226, 72], "900 K": [667, 469, 273, 98]}, "seebeck_coefficient_by_axis_microvolt_per_K": {"a": {"300 K": [578, 380, 192, 52], "600 K": [664, 466, 270, 94], "900 K": [708, 509, 312, 125]}, "c": {"300 K": [558, 360, 170, 28], "600 K": [630, 432, 236, 67], "900 K": [674, 476, 279, 102]}}, "conductivity_over_relaxation_time_1e18_per_ohm_m_s": {"300 K": [0.034, 0.34, 3.3, 29], "600 K": [0.031, 0.31, 3.1, 28], "900 K": [0.029, 0.29, 2.9, 26]}, "conductivity_over_relaxation_time_by_axis_1e18_per_ohm_m_s": {"a": {"300 K": [0.046, 0.46, 4.5, 41], "600 K": [0.044, 0.44, 4.3, 39], "900 K": [0.041, 0.41, 4.0, 37]}, "c": {"300 K": [0.0093, 0.092, 0.87, 4.6], "600 K": [0.0071, 0.071, 0.67, 4.3], "900 K": [0.0057, 0.056, 0.54, 4.0]}}, "fermi_level_below_the_valence_band_top_eV": {"300 K": [-0.11, -0.05, 0.02, 0.18], "600 K": [-0.27, -0.15, -0.03, 0.17], "900 K": [-0.46, -0.28, -0.09, 0.15]}, "conductivity_mass_in_electron_masses": {"300 K": [0.84, 0.84, 0.85, 0.97], "600 K": [0.9, 0.9, 0.91, 1.0], "900 K": [0.97, 0.97, 0.98, 1.1]}, "seebeck_mass_in_electron_masses": {"300 K": [1.9, 1.9, 1.9, 1.7], "600 K": [1.8, 1.8, 1.8, 1.6], "900 K": [1.7, 1.7, 1.7, 1.6]}, "highest_power_factor_over_relaxation_time_1e10_W_per_m_K2_s": {"300 K": 13, "600 K": 30, "900 K": 43}, "doping_at_that_power_factor_per_cm3": {"300 K": 2e+20, "600 K": 4e+20, "900 K": 6e+20}, "seebeck_coefficient_at_that_power_factor_microvolt_per_K": {"300 K": 136, "600 K": 161, "900 K": 168}, "gap_of_these_bands_eV": 3.15}, "structure": {"cell": {"a": 4.047, "c": 7.104}, "sites": [["Pr", "2d", "1/3", "2/3", 0.288], ["O", "2d", "1/3", "2/3", 0.6256], ["Se", "1a", 0, 0, 0]], "relaxed_in": "r²SCAN", "starting_structure": "a measured one from the Crystallography Open Database"}, "ground_state": {"method": "r²SCAN", "program": "our DFT code", "energy_above_hull_meV_per_atom": 0, "magnetic_order_without_4f_moments": "none"}, "notes_on_the_results": {"notes": ["The bands are r²SCAN's, corrected by a fit to HSE06's own levels at 60 k-points. Near the edges the fit misses a point that is left out of it by about 1 meV, on average.", "The bands have a gap of 3.15 eV, against a gap of 2.53 eV in r²SCAN. The 4f electrons of Pr are held in the core. That leaves out their moments, which would scatter the carriers, and their levels, which may lie in the gap and trap them.", "Within 0.3 eV of their top, the valence bands have maxima at A (one valley, shared by 2 bands). Valleys with a barrier of under 15 meV between them count as one.", "These bands leave out spin–orbit coupling, which our DFT code can't give with the PAW files that we made to hold 4f in the core. It would change the coefficient wherever it splits or moves a band's edge, and may well split the holes', which several bands share. In VASP's r²SCAN, the bands have a gap of 2.39 eV with it, and a gap of 2.54 eV without.", "The remaining notes are on the crystal's structure and ground state.", "Learned potentials relaxed some other structures of this formula and put them higher, and DFT didn't calculate them, so one may still be lower."]}, "run_times": {"this_property": ["Our DFT code, r²SCAN single point with band energies, 5 runs (5 atoms, 144 k-points): from 6 s (bands at 12 k-points) to 12 s (bands at 89 k-points) on 4 vCPUs (Intel Xeon), summing to 49 s.", "Gaussian-process model of a hybrid's correction to the bands, 3 runs: 1 s each on 4 vCPUs (AMD EPYC), summing to 3 s.", "Our DFT code, HSE06 single point with band energies, 2 runs (5 atoms, 75 k-points, light settings): 93 s (bands at 28 k-points) and 2.6 min (bands at 20 k-points) on 16 vCPUs (AMD EPYC).", "BoltzTraP2, band interpolation and Boltzmann transport (5 atoms, 4 bands, 214 irreducible k-points): 6 s on 4 vCPUs (AMD EPYC).", "BoltzTraP2, band interpolation and search for valleys (5 atoms, 4 bands, 214 irreducible k-points): 4 s on 4 vCPUs (AMD EPYC).", "Together these used 71 vCPU-minutes."]}}